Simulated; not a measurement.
{"formula": "Y2(CO3)3", "space_group": "I2_13", "property": "point defect", "of": {"defect": "Hf on Y's site"}, "method": {"name": "r²SCAN supercell at one k-point, searched from several starting structures in PBEsol, corrected for its size, and set against HSE06's band edges", "program": "VASP 6.6.1, with our DFT code for the band edges and the permittivity, and pydefect 0.10.1 for the correction"}, "notes": ["Each charge's spin was chosen at a k-point that splits degenerate levels, and in PBEsol unless another came close there, so a higher one may be the true one. Only the nearest neighbours are listed, so longer bonds may be left out.", "Spin–orbit coupling is left out, though it is strong in the 5d shell of Hf, so any level or spin that involves that shell is less sure.", "The remaining notes are on the crystal's structure and ground state.", "The gap in r²SCAN is typically 20 to 30% too narrow, by our tests."], "caution": "Some of these results are doubtful; see the notes after them.", "structure": {"cell": {"a": 9.12}, "sites": [["Y", "8a", 0.0281, 0.0281, 0.0281], ["C", "12b", 0.3371, 0, 0.25], ["O", "12b", 0.4778, 0, 0.25], ["O", "24c", 0.0032, 0.3723, 0.2694]], "relaxed_in": "r²SCAN", "starting_structure": "a guess, made by putting other elements into another crystal's structure, and relaxing or resizing it with learned potentials"}, "values": {"stable_charges": null, "transition_levels": null, "formation_energy_with_fermi_level_at_valence_band_top_eV": null, "formation_energy_with_fermi_level_in_mid_gap_eV": null}, "ground_state": {"method": "r²SCAN", "program": "our DFT code", "energy_above_hull_meV_per_atom": 0, "magnetic_order": "none"}, "notes_on_the_results": {"notes": ["Charges from +1 to −3 were calculated, in a supercell of 112 atoms whose images lie 12.9 Å apart. There, at one mean-value k-point, away from Γ, VASP relaxed 19 defect structures with PBEsol, and then, with r²SCAN, the best at each charge that the defect held. A relaxation stops, often at its first step in the second functional, once it is predicted to gain under 4 meV more in the first or 8 meV in the second, and that gain is counted. One that runs out of steps may have up to 50 meV left. The size correction (after Kumagai and Oba) uses a static permittivity of 7.4.", "The band edges are HSE06's, by our DFT code, 7.7 eV apart. Aligned by the mean electrostatic potential, HSE06's valence-band top lies 0.86 eV below r²SCAN's, and its conduction-band bottom 0.44 eV above r²SCAN's, whose gap is 6.43 eV with the supercell's settings. Unless it is said below, a deep level stays put while those edges move, so its depth changes by that edge's shift.", "The defect's levels aren't settled, since at a charge of −1 and −3 a run didn't finish or didn't settle.", "The study goes on without counting those runs of the defect, so none of the numbers below is settled. As the Fermi level rises through the gap, the defect's charge goes from +1 to 0, then −1, then −2, then −3. (+1/0) lies 6.28 eV above the valence-band top and 1.45 eV below the conduction-band bottom. (0/−1) lies 6.47 eV above the valence-band top and 1.26 eV below the conduction-band bottom. (−1/−2) lies 6.73 eV above the valence-band top and 1.00 eV below the conduction-band bottom. (−2/−3) lies 7.18 eV above the valence-band top and 0.55 eV below the conduction-band bottom. A missing state could only deepen the donor level.", "At a charge of +1, it has 9 O at 2.22 to 2.27 Å and 3 C at 2.67 Å, where Y had 9 O at 2.35 to 2.55 Å and 3 C at 2.83 Å. At a charge of 0, with one unpaired electron and 75% of the atoms' spin on one Hf, it has 8 O at 2.21 to 2.44 Å and 2 C at 2.73 Å, where Y had 9 O at 2.35 to 2.55 Å and 3 C at 2.83 Å (of which 1 C is now 3.06 Å away and 1 O is now 3.17 Å away), and lies 0.3 Å off the site. At a charge of −1, it has 7 O at 1.92 to 2.29 Å and 3 C at 2.64 to 2.98 Å, where Y had 9 O at 2.35 to 2.55 Å and 3 C at 2.83 Å (of which 2 O are now 2.86 to 3.09 Å away), and lies 0.3 Å off the site, and one C atom has moved 0.8 Å off its site. At a charge of −2, with one unpaired electron and 60% of the atoms' spin on one C, it has 1 C at 2.08 Å and 6 O at 2.11 to 2.32 Å, where Y had 9 O at 2.35 to 2.55 Å and 3 C at 2.83 Å (of which 2 C are now 3.04 to 3.14 Å away and 3 O are now 2.99 to 3.47 Å away), and lies 0.8 Å off the site, and 3 O atoms have moved 0.6 to 0.8 Å off their sites. At a charge of −3, it has 6 O at 1.98 to 2.54 Å and 1 C at 2.05 Å, where Y had 9 O at 2.35 to 2.55 Å and 3 C at 2.83 Å (of which 2 C are now 3.17 Å away and 3 O are now 3.04 to 3.60 Å away), and lies 0.9 Å off the site, and 2 O atoms have moved 0.8 to 1.0 Å off their sites.", "Formation energy, not settled: 0.84 eV with the Fermi level in mid-gap (−3.03 eV at the valence-band top and 0.44 eV at the conduction-band bottom), under the conditions of growth that favour the defect most, with chemical potentials, counted from the elements at 0 K, of −7.31 eV for Hf and −7.82 eV for Y, in equilibrium with elemental C, solid CO₂ from the Materials Project and solid HfO₂ from the Materials Project. Where the energy is below zero, the defect would form until it had moved the Fermi level.", "At a charge of 0 the defect can capture a hole from the valence-band top, which frees 6.28 eV. Its luminescence isn't settled, since its levels aren't, so these numbers are only for information. The atoms then move, by 6.3 amu^½ Å in mass-weighted distance, and give 1.29 eV to phonons, so the emission peaks at 5.00 eV. Of that relaxation, 0.44 eV is the correction for the cell's size, mostly for the ions' polarisation beyond it. The motion and its forces are only those within the cell. By the forces that set off that motion, the phonons' mean energy is 75 meV, and so the Huang–Rhys factor is 17. That makes the band 0.73 eV wide at half its height in the cold, and 0.77 eV at 300 K. The two states' parabolas cross 4.9 eV up, which is the classical barrier to capture without light. Any error in HSE06's gap passes into these energies.", "At a charge of −1 and −3 at least one starting structure didn't settle, or rearranged the whole cell, and is left out. Where Hf has a partly filled d or f shell, its levels are less sure, since r²SCAN misplaces such a shell."], "on_the_method": {"known_error": "Twenty donors' levels were 0.15 eV from measured ones on average, but the seven deeper than 0.1 eV were 0.4 off and the worst 1.4; formation energies were 0.5 eV off for Schottky and Frenkel pairs, nearly all in halides, and a like calculation of neutral oxygen vacancies was 0.8 eV off."}}, "run_times": {"this_property": ["Our DFT code, r²SCAN single point (28 atoms, 3×3×3 k-mesh): 11 s on 4 vCPUs (AMD EPYC).", "Our DFT code, HSE06 single point with band energies (28 atoms, 3×3×3 k-mesh, bands at 3 k-points): 75 s on 16 vCPUs (AMD EPYC).", "Our DFT code, r²SCAN single point with band energies (28 atoms, 4×4×4 k-mesh, bands at 4 k-points): 17 s on 4 vCPUs (AMD EPYC).", "Our DFT code, r²SCAN DFPT Γ-point phonons, permittivity and Born charges with their ground state (28 atoms, 3×3×3 k-mesh, further k-points of its own for the field's response): 43 s on 16 vCPUs (AMD EPYC).", "pydefect, finite-size charge corrections, 23 runs: 1 to 3 s each on 4 vCPUs, summing to 49 s.", "Its runs, timed or not, include those on the perfect crystal, and any on an element, but not those behind its hull of competing phases."]}}